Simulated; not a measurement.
{"formula": "Sr2Bi2Ti2OF2", "space_group": "I4/mmm", "property": "altermagnetism and spin splitting", "method": {"name": "r²SCAN", "program": "dft", "known_error": "Its classing of a given order agreed with a second analysis for all 137 antiferromagnets in our tests, so it is as sure as the calculated order and structure."}, "notes": ["These values belong to the calculated collinear order, which may well not be the real one, and another order would have others.", "In the calculated order, spins are opposed in half of the Ti–Ti pairs at 2.92 Å and in half at 4.14 Å. The real crystal's pattern can be another.", "The values leave out spin–orbit coupling.", "The remaining notes are on the crystal's structure and ground state.", "Without a U, r²SCAN can turn an insulating oxide or halide with moments into a metal.", "r²SCAN can give a metal moments that are too large, or that the real one lacks, and can choose the wrong order."], "caution": "The crystal's structure or ground state is in some doubt; see the notes after the results.", "structure": {"cell": {"a": 4.135, "c": 21.482}, "sites": [["Sr", "4e", 0, 0, 0.1856], ["Bi", "4e", 0, 0, 0.4022], ["Ti", "4c", 0, 0.5, 0], ["O", "2a", 0, 0, 0], ["F", "4d", 0, 0.5, 0.25]], "relaxed_in": "r²SCAN", "starting_structure": "a calculated one from the Materials Project"}, "values": {"is_altermagnet": false, "largest_spin_moment_within_a_sphere_μB": 0.56, "best_other_order_less_best_altermagnet_meV_per_magnetic_atom": -30}, "ground_state": {"method": "r²SCAN", "program": "dft", "energy_above_hull_meV_per_atom": 0, "magnetic_order": "antiferromagnetic"}, "notes_on_the_results": {"notes": ["It isn't an altermagnet, since a translation takes one spin's atoms to the other's, which makes the two spins' bands the same at every k-point. Of the orders that were searched, the best altermagnet lies 30 meV per Ti higher. That compares the best order of each sort on the structure and k-points of the search's rougher runs, and so leaves out what each gains by relaxing.", "The remaining notes are on the crystal's structure and ground state.", "In its magnetic order, a distortion strains the crystal by up to 0.8% and shifts atoms by up to 0.06 Å, which is averaged out in the structure that is given.", "Spin–orbit coupling takes the ground state's density of states at the Fermi level from 0.06 to 0.00 per eV per atom."]}}